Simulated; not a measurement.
{"formula": "Ca3Cd2O5", "space_group": "C2/m", "property": "relaxed structure and formation energy", "method": {"name": "r²SCAN", "program": "dft", "known_error": "On oxides and halides in our tests, it missed measured formation enthalpies by 0.07 eV per atom and volumes by 1% on average. Its competing phases and elements may have used any of our builds. Put on one zero, their energies agreed within 0.13 meV per atom in nine of ten, but about one magnetic run in fifty ended in another state."}, "notes": ["A learned potential took the relaxation's first steps, and DFT finished it. No distortion of lower symmetry was looked for, except any that an order of spins or orbitals brings, so the crystal may be unstable against one.", "The hull is built from a list of measured and predicted phases of these elements, in the same method. Most of those were relaxed by a learned potential and then loosely by DFT, which in a few left the potential's cell as it was.", "A label such as Ca1 counts that element's sites, in the structure's order.", "The formation energy is relative to fcc Ca, hcp Cd and O₂ molecules.", "Our list of phases has no other structure of this formula, so none was compared.", "The gap of an oxide of Zn, Cd, In or tetravalent Sn in r²SCAN is often half the real one."], "values": {"formation_energy_eV_per_atom": -2.449, "energy_above_hull_meV_per_atom": 0, "cohesive_energy_eV_per_atom": 4.71, "band_gap_eV": 2.28, "gap_is_direct": false, "least_direct_gap_eV": 2.56, "density_g_per_cm3": 5.26, "volume_Å3_per_atom": 13.42, "magnetic_order": "none", "dimensions_of_bonding": 3, "is_polar": false, "nearest_neighbours_Å": {"Cd–O": 2.35, "Ca–O": 2.36}, "neighbours": {"Ca1, Ca2 and Ca3": "6 O at 2.36 to 2.39 Å [CaO₆ octahedron]", "Cd1 and Cd2": "6 O at 2.35 to 2.40 Å [CdO₆ octahedron]", "O1 and O3": "4 Ca at 2.36 to 2.39 Å and 2 Cd at 2.38 Å", "O2 and O5": "3 Ca at 2.36 to 2.38 Å and 3 Cd at 2.35 to 2.40 Å", "O4": "2 Cd at 2.38 Å and 4 Ca (3 at 2.38 and 1 at 2.39 Å)"}, "shortest_distances_of_other_pairs_Å": {"Ca–Ca": 3.31, "Ca–Cd": 3.34, "Cd–Cd": 3.36}, "lowest_mixture_of_other_formulas": [{"formula": "Ca2CdO3", "space_group": "Immm", "share_of_atoms": 0.75, "formation_energy_eV_per_atom": -2.579, "structure_is_from": "Alexandria"}, {"formula": "Ca2Cd3O5", "space_group": "C2/m", "share_of_atoms": 0.25, "formation_energy_eV_per_atom": -2.057, "structure_is_from": "OQMD"}], "energy_above_that_mixture_meV_per_atom": -1}, "structure": {"cell": {"a": 10.58, "b": 4.764, "c": 10.652, "beta": 89.95}, "sites": [["Ca", "4i", 0.0492, 0, 0.3515], ["Ca", "4i", 0.1482, 0, 0.0495], ["Ca", "4i", 0.2496, 0, 0.7474], ["Cd", "4i", 0.3497, 0, 0.4487], ["Cd", "4i", 0.4489, 0, 0.1491], ["O", "4i", 0.0505, 0, 0.8493], ["O", "4i", 0.1508, 0, 0.5493], ["O", "4i", 0.248, 0, 0.2492], ["O", "4i", 0.349, 0, 0.9487], ["O", "4i", 0.4513, 0, 0.6497]], "relaxed_in": "r²SCAN", "before_relaxation": {"source": "a calculated one from the Open Quantum Materials Database", "space_group": "C2/m", "cell": {"a": 10.62, "b": 4.77, "c": 10.649, "beta": 90.1}, "sites": [["Ca", "4i", 0.0499, 0, 0.3514], ["Ca", "4i", 0.1483, 0, 0.0496], ["Ca", "4i", 0.2487, 0, 0.7474], ["Cd", "4i", 0.3498, 0, 0.4482], ["Cd", "4i", 0.4493, 0, 0.1487], ["O", "4i", 0.0501, 0, 0.8496], ["O", "4i", 0.1488, 0, 0.5503], ["O", "4i", 0.2468, 0, 0.2493], ["O", "4i", 0.3469, 0, 0.9487], ["O", "4i", 0.449, 0, 0.6503]]}}, "notes_on_the_results": {"notes": ["Through its 6 O, Ca1 shares edges with 5 Ca and 7 Cd, and corners with 4 Ca (Ca–O–Ca 179 to 180°) and 2 Cd. Through its 6 O, Ca2 shares edges with 7 Ca and 5 Cd, and corners with 4 Ca (Ca–O–Ca 178 to 180°) and 2 Cd. Through its 6 O, Ca3 shares edges with 6 Ca and 6 Cd, and corners with 4 Ca (Ca–O–Ca 178 to 180°) and 2 Cd. Through its 6 O, Cd1 shares edges with 8 Ca and 4 Cd, and corners with 3 Ca and 3 Cd (Cd–O–Cd 179 to 180°). Through its 6 O, Cd2 shares edges with 10 Ca and 2 Cd, and corners with 3 Ca and 3 Cd (Cd–O–Cd 179 to 180°).", "The relaxed crystal is itself among the listed phases, one from OQMD.", "No moments survive from a start with parallel spins.", "The band gap is indirect, from the zone-boundary point k = (0.5, 0.5, 0.5) to Γ. The least direct gap lies at Γ. Here k is in the reciprocal axes of the conventional cell."]}, "run_times": {"relaxation_and_ground_state": ["The learned potential PET-MAD, first guess at the structure, which DFT may not use (20 atoms): 13 s on 4 vCPUs (Intel Xeon).", "r²SCAN single point, 2 runs (20 atoms): 7 s (160 k-points) and 10 s (50 k-points, spin-polarised) on 16 vCPUs.", "r²SCAN relaxation (20 atoms, 50 k-points, 4 steps): 11 s on 16 vCPUs (Intel Xeon).", "r²SCAN single point with band energies (20 atoms, 50 k-points, bands at 61 k-points): 17 s on 16 vCPUs (Intel Xeon).", "r²SCAN single point with band energies (20 atoms, 50 k-points, bands at 12 k-points): 22 s on 4 vCPUs (Intel Xeon).", "Together these used 14 vCPU-minutes."]}}